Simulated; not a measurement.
{"formula": "ScSnNbO6", "space_group": "P4_2nm", "property": "lattice thermal conductivity", "of": {"temperature_K": 300}, "method": {"name": "the phonons' Boltzmann equation with three-phonon, four-phonon and isotope scattering, and wave-like tunnelling between branches, on forces from r²SCAN", "program": "The DFT code, phono3py 4.13 and FourPhonon 1.3, with our own scripts for the force constants", "known_error": "In our test of r²SCAN near 300 K on 44 crystals that are bonded in three dimensions, it lay typically 13% above single crystals' measured values and 50% above polycrystals', and one in ten was off by a factor of 2."}, "notes": ["The conductivity is a mean over directions, for the perfect lattice as it is at 0 K, whether or not that survives to this temperature.", "The force constants were fitted to the forces in 78 randomly displaced supercells, with Born charges found by perturbation theory with r²SCAN.", "The strongest bonds set the cubic forces' share, which says little of a loosely held atom.", "The carriers' medians are weighted by the heat that each mode carries, and that of the free path needn't be the product of the other two. These medians follow whichever modes still carry the heat, so more scattering can raise them.", "Branches are counted from the lowest at each wavevector.", "The phonons' mesh has 405 wavevectors, and a listed mode's share of the heat is that of all its equivalent wavevectors together. The modes nearest Γ also stand for the longer waves that the mesh misses, so their shares, and those of the lowest frequencies, depend on the mesh.", "Tunnelling between branches is in the conductivity, and is left out of the shares of the heat and of the medians.", "The crystal is taken as perfectly ordered, and any mixing of its elements on one kind of site, as in a solid solution, would usually lower the conductivity, and greatly if their masses differ widely.", "Wavevectors q are in the reciprocal axes of the conventional cell.", "The values leave out spin–orbit coupling.", "The remaining notes are on the crystal's structure and ground state.", "The gap in r²SCAN is typically 20 to 30% too narrow, by our tests."], "structure": {"cell": {"a": 4.772, "c": 9.456}, "sites": [["Sc", "2a", 0, 0, 0], ["Sn", "2a", 0, 0, 0.3318], ["Nb", "2a", 0, 0, 0.668], ["O", "4c", 0.1896, 0.1896, 0.5033], ["O", "4c", 0.1944, 0.1944, 0.8227], ["O", "4c", 0.2032, 0.2032, 0.1692]], "relaxed_in": "r²SCAN", "starting_structure": "a calculated one from the Alexandria database"}, "values": {"conductivity_W_per_m_K": 12, "conductivity_by_axis_W_per_m_K": {"a": 12, "b": 12, "c": 12}, "isotopically_pure_conductivity_W_per_m_K": 12, "conductivity_in_100_nm_grains_W_per_m_K": 7.5, "conductivity_by_axis_within_one_100_nm_grain_W_per_m_K": {"a": 7.8, "b": 7.8, "c": 6.9}, "frequency_below_which_heat_is_carried_in_100_nm_grains_cm-1": {"50%": 107, "90%": 248}, "percent_of_heat_by_the_lowest_three_branches_in_100_nm_grains": 50, "lattice_thermal_diffusivity_mm2_per_s": 4.6, "isochoric_heat_capacity_MJ_per_m3_K": 2.61, "heat_carriers": {"median_free_path_nm": 43, "median_speed_km_per_s": 3.9, "median_lifetime_ps": 11, "percent_of_heat_capacity_that_carries_half_the_heat": 0.99}, "frequency_below_which_heat_is_carried_cm-1": {"50%": 81, "90%": 205}, "percent_of_heat_by_frequency_cm-1": {"0 to 50": 21, "50 to 100": 41, "100 to 150": 20, "150 to 200": 7, "200 to 250": 5, "250 to 300": 3, "over 300": 3}, "percent_of_heat_by_branch": {"1": 30, "2": 17, "3": 18, "4": 5, "5": 5, "6": 4, "7 to 54": 22}, "modes_that_carry_the_most_heat": [{"branch": 3, "at": "q = (0, 0, 1/5)", "equivalent_wavevectors": 2, "frequency_cm-1": 63, "speed_km_per_s": 8.8, "lifetime_ps": 43, "percent_of_heat": 4.7}, {"branch": 1, "at": "q = (1/9, 0, 1/5)", "equivalent_wavevectors": 8, "frequency_cm-1": 42, "speed_km_per_s": 3.9, "lifetime_ps": 54, "percent_of_heat": 4.3}, {"branch": 3, "at": "q = (1/9, 0, 0)", "equivalent_wavevectors": 4, "frequency_cm-1": 53, "speed_km_per_s": 6.7, "lifetime_ps": 30, "percent_of_heat": 4.3}, {"branch": 1, "at": "q = (1/9, 0, 0)", "equivalent_wavevectors": 4, "frequency_cm-1": 31, "speed_km_per_s": 3.9, "lifetime_ps": 84, "percent_of_heat": 4.2}, {"branch": 3, "at": "q = (1/9, 0, 1/5)", "equivalent_wavevectors": 8, "frequency_cm-1": 81, "speed_km_per_s": 7.1, "lifetime_ps": 12, "percent_of_heat": 3.2}, {"branch": 2, "at": "q = (1/9, 0, 1/5)", "equivalent_wavevectors": 8, "frequency_cm-1": 54, "speed_km_per_s": 5.1, "lifetime_ps": 19, "percent_of_heat": 2.6}, {"branch": 1, "at": "q = (2/9, 1/9, 1/5)", "equivalent_wavevectors": 16, "frequency_cm-1": 64, "speed_km_per_s": 4.1, "lifetime_ps": 19, "percent_of_heat": 2.5}, {"branch": 1, "at": "q = (1/9, 1/9, 1/5)", "equivalent_wavevectors": 8, "frequency_cm-1": 41, "speed_km_per_s": 3.1, "lifetime_ps": 53, "percent_of_heat": 2.5}], "heat_capacity_weighted_anharmonic_linewidth_percent_of_frequency": 1.9, "cubic_forces_at_classical_thermal_displacements_percent_of_harmonic": 14, "four_phonon_percent_of_heat_carrying_phonons_scattering": 5, "tunnelling_percent_of_conductivity": 5}, "ground_state": {"method": "r²SCAN", "program": "dft", "energy_above_hull_meV_per_atom": 47, "magnetic_order": "none"}, "notes_on_the_results": {"notes": ["The conductivity would be 5% higher without four-phonon scattering, and 1% higher in the relaxation-time approximation.", "Our own correction for the longest sound waves, which phono3py's mesh samples poorly, gives 14% of the conductivity.", "The grains' walls are taken to scatter every phonon. The conductivity in grains includes 0.63 W/(m K) of tunnelling, which was calculated again with the walls' scattering added to the modes' widths. The values by axis within one grain include tunnelling.", "Tunnelling isn't calculated again for the mean values without four-phonon scattering and with one isotope of each element, but is held at 0.62 W/(m K).", "By the fitted force constants, the lowest optical mode at Γ is 86 cm⁻¹, moving the atoms mostly perpendicular to c, with 52% of its kinetic energy on Nb and 38% on Sn; and the lowest mode of the waves that double the cell, at Z, is 61 cm⁻¹, moving the atoms mostly perpendicular to c, with 38% of its kinetic energy on Sn, 35% on Nb, 17% on O and 10% on Sc. A mode can be low because its atoms are heavy, so these shares needn't show which atom is held most loosely.", "A separate calculation of its harmonic spectrum, by frozen waves, found no imaginary mode at its own wavevectors."]}, "run_times": {"this_property": ["Drawing of randomly displaced supercells: 2 s on 4 vCPUs (AMD EPYC).", "r²SCAN single point, 74 runs: from 7 s (72 atoms, 6 k-points) to 24 s (90 atoms, 2×2×2 k-mesh) on 16 vCPUs (AMD EPYC), summing to 16 min.", "r²SCAN single point, 8 runs: from 15 s (54 atoms, 6 k-points) to 21 s (72 atoms, 4 k-points) on 4 vCPUs (AMD EPYC), summing to 2.4 min.", "r²SCAN DFPT permittivity and Born charges with their ground state (18 atoms, 64 k-points, further k-points of its own for the field's response): 15 s on 16 vCPUs (AMD EPYC).", "phono3py and FourPhonon, phonon Boltzmann transport with three-phonon scattering and randomly sampled four-phonon processes, after a fit of force constants to given forces (18 atoms, 405 three-phonon q-points): 3.5 min on 16 vCPUs (AMD EPYC).", "Together these used 5.4 vCPU-hours."]}}